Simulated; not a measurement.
{"formula": "Ti3Ir", "space_group": "Immm", "property": "optical response and colour of a metal", "method": {"name": "r²SCAN", "program": "dft", "known_error": "In our tests on 21 metals, its reflectance near 633 nm missed the measured one by 4 percentage points in the median, but by 19 to 28 in copper, TiN and AuAl₂, and in an earlier test by 38 in VN."}, "notes": ["The spectrum is that of independent particles, without local fields or spin–orbit coupling. The free electrons' damping isn't calculated, but taken as 0.1 eV. The transitions between bands are smeared by 0.1 eV, and their lifetimes, which would smooth peaks and dips, are left out.", "A reflectance is a flat surface's at normal incidence, and the colour is that of its mirror reflection in daylight. They and ε are means over polarisations. The film is free-standing and has that mean ε, and the sunlight is AM1.5G. The sphere is far smaller than the wavelength, and a value for a range is a mean over photon energy. The dip is the lowest clear local minimum from 390 to 750 nm, and its place is only rough.", "These are the figures of the magnetic order that is given, and can change much with that order. The plasma energy and colour can be far off if the moments are false.", "The lowest plasmon is taken as the first energy at which ε₁ rises through zero with an ε₂ under 2, or under 5 if that zero is sharp. The strongest peak of energy loss can lie far higher. Over 8 eV ε₁ often grazes zero, so the plasmon can be many eV wide, and another zero could have counted. Its energy hasn't been tested against measurement."], "caution": "The crystal's structure or ground state is in some doubt; see the notes after the results.", "values": {"unscreened_plasma_energy_of_free_electrons_eV": 3.74, "least_unscreened_plasma_energy_over_polarisations_eV": 3.08, "polarisation_of_plasmon_and_onset": "along b", "lowest_plasmon_eV": 13.64, "interband_onset_eV": null, "reflectance_percent": {"450 nm": 52, "550 nm": 59, "633 nm": 61, "650 nm": 61}, "permittivity_at_633_nm": {"ε1": -0.89, "ε2": 29}, "dip_in_reflectance": {"wavelength_nm": 400, "reflectance_percent": 47}, "interband_ε2": {"0.5 eV": 59, "0.75 eV": 34, "1 eV": 35, "1.25 eV": 41, "1.5 eV": 37, "2 eV": 28, "3 eV": 16, "5 eV": 12}, "plasmonic_quality_−ε1/ε2_at_633_nm": 0.03, "colour_CIELAB": {"L*": 81, "a*": 0, "b*": 7, "C*": 7}, "sunlight_absorbed_by_an_opaque_piece_percent": 41, "daylight_through_a_10_nm_film_percent": 18, "width_of_hyperbolic_range_eV": 0.0, "absorption_of_a_small_sphere_in_water_um2_per_um3": {"400 to 700 nm": 13, "700 to 1350 nm": 3.5}, "mean_interband_ε2_from_800_to_2500_nm": 39}, "structure": {"cell": {"a": 3.083, "b": 4.425, "c": 9.148}, "sites": [["Ti", "2a", 0, 0, 0], ["Ti", "4j", 0.5, 0, 0.2619], ["Ir", "2c", 0.5, 0.5, 0]], "relaxed_in": "r²SCAN", "starting_structure": "a calculated one from the Alexandria database"}, "ground_state": {"method": "r²SCAN", "program": "dft", "energy_above_hull_meV_per_atom": 5, "magnetic_order": "antiferromagnetic", "kind_of_order_is_decided_in_this_method": false}, "notes_on_the_results": {"notes": ["The free electrons' plasma energy is 3.74 eV (4.0 along a, 4.1 along b and 3.1 along c). The plasmon is given for light polarised along b, where the crystal conducts best. That polarisation's ε₁ first rises through zero at 0.85 eV, but with an ε₂ of 29 that is too damped to count as a plasmon. The lowest zero that is sharp, or has little loss, is the plasmon at 13.64 eV.", "Up to 8 eV, the mean ε₂ of the transitions between bands has a local peak of 21 at 3.5 eV. For light polarised along b, the ε₂ of the transitions between bands is already over 1 at 0.3 eV, the lowest energy that is looked at, so no onset is given. A clear window, in which it stays under 1 just above the plasmon, is looked for only where the plasmon lies under 5 eV.", "At 633 nm, by axis, ε is −9.1 + 27i along a, 3.0 + 35i along b and 3.5 + 25i along c. Depending on the polarisation, it reflects 65% along a, 61% along b and 55% along c, a contrast of 10 points.", "The absorption of a small sphere of it in water has no strong, clear peak between 0.5 and 5 eV, but rises to 43 μm² per μm³ by 5 eV. The sphere's plasmon needs ε₁ near −3.5 and a small ε₂.", "From 1.37 eV to 2.88 eV, ε₁ is negative for one polarisation and positive for another, and that is the widest of several such stretches. But to count as hyperbolic it has to be larger in size than ε₂ in both, and no such range is 0.05 eV wide. Within that stretch it comes nearest at 1.72 eV, where ε is −10 + 39i along a, 8.3 + 32i along b and 5.5 + 30i along c.", "The remaining notes are on the crystal's structure and ground state.", "The crystal lies 5 meV per atom above another structure of this formula, a measured one (COD 1537950) in space group Pm-3n.", "The magnetic order is undecided, since the lowest states are too close to rank with confidence. Only some starts reach its moments, and DFT often gives such a metal moments that the real one lacks, so this one's may not be real."]}, "run_times": {"this_property": ["r²SCAN single point with independent-particle optics (8 atoms, 2,048 k-points, 1,024-point k-mesh for the optics, 133 bands, k·p interpolation between the k-points, spin-polarised): 3.7 min on 16 vCPUs (AMD EPYC)."]}}